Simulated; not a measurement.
{"material": "ZrO2 with Ca on 9.38% of the cation sites and compensating vacancies on 4.69% of the O sites, stress-free", "series": ["Fluorite oxides with 3 Ca on cation sites and 3 anion vacancies, in a cell of 32 formula units, stress-free: the host changes", "ZrO2 with 3 X on cation sites and 3 anion vacancies, in a cell of 32 formula units, stress-free: the element X changes", "ZrO2 with n Ca on cation sites and n anion vacancies, in a cell of 32 formula units, stress-free: the number n changes"], "method": "Plane-wave PAW DFT in our DFT code, with static nuclei, in a neutral periodic cell of 32 formula units, Zr29Ca3O61. Structures were searched with the learned potential PET-MAD, which also proposed the steps, and relaxed on r²SCAN+rVV10's forces at the k-point (¼, ¼, ¼). Values in r²SCAN, PBEsol and LDA are each relaxed again in that functional, on its own lattice, and HSE06's are single points on the r²SCAN+rVV10 structures. Energies, gaps and charges are taken on four k-points that include Γ, after a search for lower electronic states, which also tries spin in the main method, and in the others if the gap is narrow. A gap is between the last filled and the first empty level there, a defect's included. The smooth cutoff is centred at 570 eV, or 510 eV in HSE06. The cell's edges are free and its angles held. The polar phase's long axis is a, its polar and spacer layers alternate along b, and its polar axis is c. Space groups are those of the pure oxides. The starting state was tested for a plateau by relaxing its atoms further, towards 0.001 eV/Å, and then its cell if they moved, and any fall of over 0.5 meV per formula unit was kept. The reversed states and any minimum on a route weren't tested so. The cations are in one fixed quasi-random arrangement. Coordinations are Hoppe's effective ones, with their weighted bond lengths. The dopants' and vacancies' sites aren't searched again in the reversed state, so it can differ in energy. Uniform reversal is a climbing elastic band on which the rows of anions along c are held in step, as is the ions' net shift along a and b. The atoms are otherwise free. A barrier is its top over the starting state. That top wasn't tested for a second unstable direction, so a lower way may lie beside it. The polarisation is half the charge that a reversal moves along c, by Berry phases. Those phases, and the images' and the reversed state's energies, are at (¼, ¼, ¼). The steepest slope is the field along c at which the band's own path would run downhill throughout. Nothing is relaxed in a field, so it only estimates the intrinsic coercive field. Real films switch by nuclei and moving walls, at lower fields. The free path holds no atoms, and its barrier depends on the cell's size. It was searched with PET-MAD, on which its way between the saddles rests. The other methods have only the saddle that is highest in the main one.", "known_errors": ["The checks against measurements give mean differences, for r²SCAN+rVV10 unless another method is named. Our marks were set beforehand. A value's is in brackets, and changes between compositions or stresses have to be within 50% of their size, with 80% going the right way.", "The polarisation by the tetragonal route, against spontaneous ones inferred from Y-doped HfO2 films: 12% off on 3 values (mark 20%). This met our marks.", "That polarisation, against √3 times the remanent one of (111) HfO2 films with Ce, Y or Zr: 2.1 times as large on 5 values (mark 20%); the changes are 46% off; 2 of 2 go the right way. This missed our marks. A remanent value counts only the part of a film that is polar and switches.", "The steepest slope of a uniform reversal's energy against its polarisation, on the route where it's least, against the coercive fields along c of (111) HfO2 films with Ce, Y or Zr: 7.7 times as large on 5 values (mark 50%). This missed our marks. Films switch by nuclei and moving walls.", "Barriers have no measured values. Other dopants weren't checked, nor the effects of vacancies or strain.", "VASP's r²SCAN+rVV10 differs by 4% on 22 barriers (of 74 meV per formula unit on average).", "In undoped crystals, on 24 barriers (of 106 meV per formula unit on average), the differences from the RPA are 5% for r²SCAN+rVV10, 7% for r²SCAN, 5% for PBEsol, 9% for LDA and 12% for HSE06.", "The free path is searched twice, the second time harder, and the lower sound one is kept. ", "Our DFT code warns that the Berry phases' mesh is coarse, but 2×2×4 k-points changed 15 polarisations by 0.3% at most.", "Another quasi-random arrangement of the dopants changed 48 uniform barriers by 11% on average, and 37 meV per formula unit at most."], "doubts": ["Some of these results are doubtful; see the notes after them."], "starting_state": {"r²SCAN+rVV10": {"a_b_c_A": [5.228, 5.11, 5.129], "volume_per_cation_site_A3": 34.26, "by_element": {"Ca": {"coordination": 6.5, "bond_A": 2.329, "bader_charge_e": 1.59}, "Zr": {"coordination": 6.4, "bond_A": 2.135, "bader_charge_e": 2.68}, "O": {"coordination": 3.3, "bond_A": 2.145, "bader_charge_e": -1.35}}, "mean_anion_shifts_from_fluorite_A": {"tetragonal_along_a": 0.289, "polar_along_c": 0.204, "antipolar_along_c": 0.193}}, "gap_eV": {"r²SCAN+rVV10": 3.96, "HSE06": 5.03}}, "uniform_reversal": {"by the tetragonal structure": {"motion": "The threefold oxygens go back through their fluorite sites, and the same layers end polar.", "no_band_to_a_reversed_state": "In r²SCAN+rVV10 the reversed state distorted past our own limits for counting it as that phase, or changed its variant. It ended 0.32 Å rms from the pure polar phase, with 3 atoms over 0.7 Å from its sites, and 46% of the way to the tetragonal phase.", "barrier_to_the_tetragonal_phase_meV_per_formula_unit": {"r²SCAN+rVV10": 0.3}, "r²SCAN+rVV10": {"tetragonal_minimum": "a distorted one, in which only 66% of the Hf and Zr that could have eight bonds keep them", "anions'_mean_travel_against_the_cations_A": 0.186, "effective_charge_of_an_anion_over_that_travel_e": -1.98, "images": {"charge_switched_uC_per_cm2": [0.0, 0.7, 4.2, 8.7, 19.4, 26.9, 32.7], "energy_meV_per_formula_unit": [0.0, 0.3, -3.9, -3.5, -12.1, -25.4, -31.4], "largest_force_left_eV_per_A": 0.04}}, "top": {"r²SCAN+rVV10": {"a_b_c_A": [5.229, 5.114, 5.13], "volume_per_cation_site_A3": 34.29, "by_element": {"Ca": {"coordination": 6.5, "bond_A": 2.332, "bader_charge_e": 1.59}, "Zr": {"coordination": 6.4, "bond_A": 2.134, "bader_charge_e": 2.68}, "O": {"coordination": 3.3, "bond_A": 2.144, "bader_charge_e": -1.35}}, "mean_anion_shifts_from_fluorite_A": {"tetragonal_along_a": 0.292, "polar_along_c": 0.2, "antipolar_along_c": 0.188}}, "gap_eV": {"r²SCAN+rVV10": 4.01, "HSE06": 5.08}}}, "with the layers changing roles": {"motion": "The spacer layers turn polar as the polar ones turn into spacers. Halfway is the Pbcn structure, or the tetragonal one where the antipolar shift vanishes.", "no_band_to_a_reversed_state": "In r²SCAN+rVV10 the reversed state relaxed to a structure nearer to the tetragonal phase. It ended 0.26 Å rms from the pure tetragonal phase, with 0 atoms over 0.7 Å from its sites, and 15% of the way to the antipolar phase."}, "across the cation planes": {"motion": "The threefold oxygens go on through a plane of cations, by the Pbcm structure. That moves charge the opposite way to the other two routes.", "barrier_meV_per_formula_unit": {"r²SCAN+rVV10": 175.8, "PBEsol": 172.2, "HSE06": 194.0}, "polarisation_uC_per_cm2": {"r²SCAN+rVV10": 72.3, "PBEsol": 72.0}, "steepest_slope_as_a_field_there_and_back_MV_per_cm": {"r²SCAN+rVV10": [17.5, 19.4], "PBEsol": [17.6, 19.7]}, "reversed_state's_energy_meV_per_formula_unit": {"r²SCAN+rVV10": 10.4, "PBEsol": 9.5}, "r²SCAN+rVV10": {"anions'_mean_travel_against_the_cations_A": 0.818, "effective_charge_of_an_anion_over_that_travel_e": -1.98, "images": {"charge_switched_uC_per_cm2": [0.0, 7.9, 16.2, 27.6, 42.8, 59.6, 77.6, 91.3, 104.9, 117.7, 128.3, 136.7, 144.6], "energy_meV_per_formula_unit": [0.0, 8.8, 33.3, 75.4, 124.0, 161.8, 176.1, 162.0, 124.0, 73.2, 36.3, 16.9, 10.4], "largest_force_left_eV_per_A": 0.08}}, "top": {"r²SCAN+rVV10": {"a_b_c_A": [5.281, 5.05, 5.104], "volume_per_cation_site_A3": 34.03, "by_element": {"Ca": {"coordination": 6.4, "bond_A": 2.325, "bader_charge_e": 1.59}, "Zr": {"coordination": 5.9, "bond_A": 2.118, "bader_charge_e": 2.66}, "O": {"coordination": 3.0, "bond_A": 2.118, "bader_charge_e": -1.34}}, "mean_anion_shifts_from_fluorite_A": {"tetragonal_along_a": 0.301, "polar_along_c": 0.643, "antipolar_along_c": 0.642}}, "gap_eV": {"r²SCAN+rVV10": 3.91, "HSE06": 4.94}}}}, "lowest_free_path_found": {"search": "PET-MAD relaxed 2 paths, towards 1 reversed state. The one that was kept, by its r²SCAN+rVV10 top, began as the route across the cation planes, taken by single rows of oxygen. It has 10 high summits in PET-MAD, of which r²SCAN+rVV10 refined 1.", "barrier_meV_per_formula_unit": {"r²SCAN+rVV10": 64.2, "PBEsol": 60.2, "LDA": 68.3, "HSE06": 63.7}, "r²SCAN+rVV10": {"barrier_eV_per_cell": 2.05, "barrier_over_the_lowest_uniform_one": 0.37, "rows_of_oxygen_at_the_top": {"under a fifth of the way": 1, "on their way": 2, "over four fifths of the way": 5}}, "top": {"r²SCAN+rVV10": {"a_b_c_A": [5.276, 5.084, 5.14], "volume_per_cation_site_A3": 34.47, "by_element": {"Ca": {"coordination": 6.4, "bond_A": 2.322, "bader_charge_e": 1.59}, "Zr": {"coordination": 6.3, "bond_A": 2.13, "bader_charge_e": 2.67}, "O": {"coordination": 3.3, "bond_A": 2.138, "bader_charge_e": -1.35}}, "mean_anion_shifts_from_fluorite_A": {"tetragonal_along_a": 0.24, "polar_along_c": 0.776, "antipolar_along_c": 0.767}}, "gap_eV": {"r²SCAN+rVV10": 3.96, "HSE06": 5.04}}}, "changes": {"from": "ZrO2, stress-free", "the barrier to uniform reversal across the cation planes, in meV per formula unit": {"r²SCAN+rVV10": 46.7, "PBEsol": 37.4, "HSE06": 30.2, "methods_agree_on_the_sign": "yes among these, but the polar phase isn't kept in r²SCAN, and there is no value in LDA"}, "the barrier on the lowest free path found, in meV per formula unit": {"r²SCAN+rVV10": 22.0, "PBEsol": 18.6, "LDA": 30.0, "HSE06": 22.8, "methods_agree_on_the_sign": "yes among these, but the polar phase isn't kept in r²SCAN", "note": "The two paths lead to different reversed states, by different routes, which the methods can rank differently. The two paths differ in kind, as only one has its rows in step at its top."}, "the polarisation that reverses across the cation planes, in μC/cm²": {"r²SCAN+rVV10": 5.8, "PBEsol": 5.8, "methods_agree_on_the_sign": "yes among these, but the polar phase isn't kept in r²SCAN, and there is no value in LDA"}}, "r²SCAN+rVV10_structure_at_the_top_across_the_cation_planes": {"cell_A": [[10.561, 0.0, 0.0], [0.0, 10.101, 0.0], [0.0, 0.0, 10.208]], "fractional_positions": {"Ca": "0.0063 0.9996 0.9656; 0.2553 0.5097 0.2272; 0.5024 0.5093 0.4642", "Zr": "0.0132 0.0046 0.4691; 0.9899 0.2411 0.2085; 0.9879 0.2422 0.7276; 0.0116 0.5125 0.9767; 0.9999 0.5374 0.4672; 0.9896 0.7377 0.2060; 0.9817 0.7364 0.7311; 0.2326 0.0108 0.2262; 0.2305 0.0030 0.7312; 0.2625 0.2071 0.9745; 0.2553 0.2225 0.4836; 0.2440 0.5178 0.7262; 0.2671 0.7502 0.9728; 0.2670 0.7385 0.4729; 0.5236 0.0025 0.9617; 0.5197 0.0131 0.4643; 0.4968 0.2320 0.2113; 0.4905 0.2298 0.7187; 0.5123 0.5168 0.9819; 0.4883 0.7473 0.2136; 0.4861 0.7438 0.7211; 0.7415 0.0137 0.2332; 0.7406 0.0155 0.7220; 0.7659 0.2316 0.9751; 0.7816 0.2558 0.4727; 0.7264 0.5120 0.2343; 0.7276 0.5145 0.7113; 0.7676 0.7373 0.9718; 0.7579 0.7423 0.4733", "O": "0.1319 0.1389 0.0981; 0.1276 0.1574 0.3425; 0.1175 0.1391 0.5999; 0.1323 0.1505 0.8389; 0.0855 0.4023 0.1538; 0.0876 0.4084 0.7986; 0.1289 0.6505 0.0917; 0.1204 0.6472 0.3496; 0.1232 0.6283 0.5992; 0.1309 0.6461 0.8495; 0.0587 0.9188 0.2496; 0.2021 0.9297 0.4734; 0.0618 0.9133 0.7285; 0.2133 0.9357 0.9606; 0.3792 0.0962 0.0984; 0.3788 0.1252 0.3460; 0.3808 0.1038 0.5953; 0.3828 0.1083 0.8489; 0.3027 0.3945 0.4244; 0.3149 0.3306 0.6993; 0.3881 0.3484 0.0394; 0.3851 0.6149 0.0917; 0.3811 0.6477 0.3450; 0.3674 0.6150 0.6000; 0.3782 0.5931 0.8476; 0.3093 0.8386 0.1983; 0.4433 0.8425 0.5119; 0.3095 0.8241 0.7491; 0.4595 0.8226 0.9791; 0.6254 0.1379 0.0997; 0.6316 0.1696 0.3496; 0.6274 0.1521 0.5932; 0.6268 0.1552 0.8480; 0.5460 0.4199 0.2398; 0.7096 0.4355 0.4681; 0.5604 0.4118 0.7223; 0.6709 0.4014 0.0010; 0.6282 0.6445 0.0992; 0.6314 0.6648 0.3427; 0.6295 0.6614 0.6030; 0.6238 0.6399 0.8504; 0.5550 0.9355 0.2504; 0.7008 0.9311 0.4652; 0.5599 0.9299 0.7418; 0.7036 0.9275 0.9650; 0.8676 0.1114 0.1050; 0.8820 0.1059 0.3499; 0.8787 0.1021 0.5942; 0.8701 0.1152 0.8373; 0.8271 0.3411 0.2574; 0.9852 0.3432 0.4866; 0.8193 0.3381 0.6916; 0.9324 0.3262 0.9734; 0.8690 0.5853 0.1003; 0.8734 0.6184 0.3418; 0.8729 0.6077 0.5986; 0.8693 0.5872 0.8446; 0.8118 0.8345 0.2031; 0.9439 0.8244 0.4959; 0.8094 0.8298 0.7401; 0.9504 0.7908 0.9763"}}, "notes_on_the_results": {"doubts": ["The cell that is listed as the polar phase is strongly distorted, and lies 28% of the way to the tetragonal phase. The other energies count from it.", "In r²SCAN, the polar phase distorted past our own limits for counting it as that phase, or changed its variant. It ended 0.33 Å rms from the pure polar phase, with 4 atoms over 0.7 Å from its sites, and 46% of the way to the tetragonal phase.", "The structure found as the top of the route by the tetragonal structure lies no higher than an end of its path in HSE06 (-0.5 meV per formula unit), so it's no top there, and isn't given as a barrier.", "In LDA, the reversed state of the route across the cation planes relaxed to a structure nearer to the tetragonal phase. It ended 0.35 Å rms from the pure tetragonal phase, with 4 atoms over 0.7 Å from its sites, and 23% of the way to the antipolar phase.", "On the route across the cation planes, in r²SCAN+rVV10 and PBEsol, an atom ends on another site than its own, as when it fills a vacancy. That hop is part of the route's energies and of the charge that it moves."]}, "run_times": ["tighter r²SCAN+rVV10 relaxations of the phases in our DFT code, 11 runs (93 atoms): 51 to 169 s each on 8 vCPUs (Intel Xeon).", "one route's r²SCAN+rVV10 relaxations and elastic bands in our DFT code, with starts and steps from PET-MAD, 3 runs (93 atoms): 333 to 994 s each on 4 vCPUs (AMD EPYC).", "a search for paths with PET-MAD, and its r²SCAN+rVV10 saddles in our DFT code (93 atoms): 941 s on 8 vCPUs (AMD EPYC).", "a search for paths with PET-MAD, and its r²SCAN+rVV10 saddles in our DFT code (93 atoms): 975 s on 16 vCPUs (AMD EPYC).", "r²SCAN+rVV10 single points in our DFT code, with a search for lower electronic states and Bader charges (93 atoms): 768 s on 16 vCPUs (AMD EPYC).", "the phases, bands and saddle relaxed again in r²SCAN, in our DFT code, with steps from PET-MAD (93 atoms): 299 s on 8 vCPUs (AMD EPYC).", "tighter r²SCAN relaxations of the phases in our DFT code (93 atoms): 187 s on 8 vCPUs (Intel Xeon).", "r²SCAN single points in our DFT code, with a search for lower electronic states (93 atoms): 116 s on 16 vCPUs (AMD EPYC).", "the phases, bands and saddle relaxed again in PBEsol, in our DFT code, with steps from PET-MAD (93 atoms): 548 s on 8 vCPUs (AMD EPYC).", "tighter PBEsol relaxations of the phases in our DFT code (93 atoms): 334 s on 8 vCPUs (Intel Xeon).", "PBEsol single points in our DFT code, with a search for lower electronic states (93 atoms): 64 s on 16 vCPUs (AMD EPYC).", "the phases, bands and saddle relaxed again in LDA, in our DFT code, with steps from PET-MAD (93 atoms): 423 s on 8 vCPUs (AMD EPYC).", "tighter LDA relaxations of the phases in our DFT code (93 atoms): 148 s on 8 vCPUs (Intel Xeon).", "LDA single points in our DFT code, with a search for lower electronic states (93 atoms): 37 s on 16 vCPUs (AMD EPYC).", "HSE06 single points in our DFT code, with a search for lower electronic states (93 atoms): 45 s on one H200.", "r²SCAN+rVV10 single points in our DFT code, with a search for lower electronic states and Berry phases (93 atoms): 574 s on 8 vCPUs (AMD EPYC).", "PBEsol single points in our DFT code, with a search for lower electronic states and Berry phases (93 atoms): 96 s on 16 vCPUs (AMD EPYC).", "r²SCAN+rVV10 single points in our DFT code, with a search for lower electronic states (93 atoms): 109 s on 8 vCPUs (AMD EPYC)."]}